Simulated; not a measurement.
{"formula": "Mn2FeReO6", "space_group": "P2_1/c", "property": "band gap", "method": {"name": "HSE06, without phonons or spin–orbit coupling", "program": "dft", "known_error": "In our tests on 44 magnetic insulators of 3d metals, HSE06 missed the measured gap, mostly an edge of absorption, by 0.7 eV on average, and was usually too wide."}, "notes": ["Those differ slightly, which adds to the error of any difference between the runs, and can by itself fail a check.", "Spin–orbit coupling, which is left out, may change this gap.", "An atomic sphere holds only a third to three quarters of a 4d or 5d ion's spin.", "Coordinates of k are in the reciprocal axes of the conventional cell.", "The remaining notes are on the crystal's structure and ground state.", "The magnetic orders were compared without spin–orbit coupling, which is strong on Re, and can change which is lowest.", "r²SCAN+U can choose the wrong magnetic order, or give one to a crystal that really has none."], "caution": "Some of these results are doubtful; see the notes after them.", "structure": {"cell": {"a": 5.214, "b": 5.349, "c": 9.351, "beta": 124.26}, "sites": [["Mn", "4e", 0.2373, 0.0487, 0.7462], ["Fe", "2a", 0, 0, 0], ["Re", "2d", 0.5, 0, 0.5], ["O", "4e", 0.1315, 0.1819, 0.4417], ["O", "4e", 0.2546, 0.7023, 0.4246], ["O", "4e", 0.3936, 0.0712, 0.2705]], "relaxed_in": "r²SCAN+U (U = 1.7 eV on Mn and 2.5 eV on Fe)", "starting_structure": "a calculated one from the Materials Project"}, "values": {"band_gap_eV": 0.91, "gap_type": "indirect", "valence_top_at": "zone-boundary point k = (0, 0.5, 0.5)", "conduction_bottom_at": "Γ", "least_direct_gap_eV": 0.96, "least_direct_gap_at": "zone-boundary point k = (0, 0.5, 0.5)", "band_gap_with_spin_orbit_eV": null, "sizes_of_the_largest_moments_within_atomic_spheres_μB": {"Mn": 4.16, "Fe": 3.46, "Re": 0.48}}, "measured": ["Measured: ordered moment 3.84 μB (for Mn, 1.5 K, neutron powder diffraction).", "Measured: ordered moment 4.86 μB (for Fe, 1.5 K, neutron powder diffraction)."], "ground_state": {"method": "r²SCAN+U", "program": "dft", "energy_above_hull_meV_per_atom": 58, "band_gap_eV": 0.12, "band_gap_with_spin_orbit_eV": 0.1, "magnetic_order": "antiferromagnetic"}, "notes_on_the_results": {"notes": ["HSE06 can hold up moments and open a false gap in a compound of a 4d or 5d metal that is really a metal, as many ruthenates and molybdates are.", "HSE06 with spin–orbit coupling isn't set up here for magnets. The change that the coupling makes in r²SCAN+U would leave a gap of 0.89 eV, but what it does to this partly filled shell there needn't hold in HSE06."]}, "run_times": {"this_property": ["HSE06 single point with band energies, 2 runs (20 atoms, 36 k-points, spin-polarised): 1.7 min (bands at 5 k-points) and 2.8 min (bands at 9 k-points) on 16 vCPUs (AMD EPYC).", "PBEsol+U single point, 2 runs (20 atoms, 12 k-points, spin-polarised): 10 to 14 s each on 4 vCPUs (AMD EPYC).", "PBEsol+U search for the lowest filling of the orbitals (20 atoms, 12 k-points, spin-polarised, light settings): 1.8 min on 4 vCPUs (AMD EPYC).", "HSE06 single point with band energies (20 atoms, 36 k-points, bands at 10 k-points, spin-polarised): 9.6 min on 16 vCPUs (AMD EPYC).", "Together these used 3.9 vCPU-hours."]}}